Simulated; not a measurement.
{"formula": "MgCd4Te5", "space_group": "I-4m2", "property": "point defect", "of": {"defect": "In on Cd's site", "site": ["Cd", "4e", 0, 0, 0.1997]}, "method": {"name": "r²SCAN+rVV10 supercell at one k-point, searched from several starting structures in PBEsol, corrected for its size, and set against HSE06's band edges", "program": "VASP 6.6.1, with our DFT code for the band edges and the permittivity, and pydefect 0.10.1 for the correction", "known_error": "Twenty donors' levels were 0.15 eV from measured ones on average, but the seven deeper than 0.1 eV were 0.4 off and the worst 1.4; formation energies were 0.5 eV off for Schottky and Frenkel pairs, nearly all in halides, and a like calculation of neutral oxygen vacancies was 0.8 eV off."}, "notes": ["Charges from +1 to −1 were calculated, in a supercell of 50 atoms whose images lie 10.3 Å apart. There, at one mean-value k-point, away from Γ, VASP relaxed twelve defect structures with PBEsol, and then, with r²SCAN+rVV10, the best at each charge that the defect held. A relaxation stops, often at its first step in the second functional, once it is predicted to gain under 4 meV more in the first or 8 meV in the second, and that gain is counted. One that runs out of steps may have up to 50 meV left. The size correction (after Kumagai and Oba) uses a static permittivity of 9.6 to 9.7 by axis. Of two sites it is on the one that is lowest at a charge of +1, by 0.03 eV in PBEsol. Its other charges were started only there, and on another site its levels may differ.", "Only the nearest neighbours are listed, so longer bonds may be left out.", "The remaining notes are on the crystal's structure and ground state.", "The gap in r²SCAN+rVV10 is typically 20 to 30% too narrow, by our tests.", "With spin–orbit coupling a gap in r²SCAN+rVV10 is usually too narrow, so it needn't be nearer the real one than the gap without."], "caution": "Some of these results are doubtful; see the notes after them.", "structure": {"cell": {"a": 4.602, "c": 32.477}, "sites": [["Mg", "2a", 0, 0, 0], ["Cd", "4e", 0, 0, 0.1997], ["Cd", "4e", 0, 0, 0.4009], ["Te", "2c", 0, 0.5, 0.25], ["Te", "4f", 0, 0.5, 0.0484], ["Te", "4f", 0, 0.5, 0.6494]], "relaxed_in": "r²SCAN+rVV10", "starting_structure": "a calculated one, made by putting other elements into a structure from the Materials Project or the Crystallography Open Database and relaxing it with the learned potential PET-OMat"}, "values": {"host_band_gap_eV": 1.86, "stable_charges": [1, 0], "further_charges_may_be_stable": true, "transition_levels": [{"charges": "+1/0", "above_valence_band_eV": null, "below_conduction_band_eV": null}], "formation_energy_with_fermi_level_at_valence_band_top_eV": {"+1": -0.9, "0": null, "-1": 2.75}, "formation_energy_with_fermi_level_in_mid_gap_eV": 0.03, "growth_for_these_energies": {"favours_the_defect": "most", "chemical_potentials_from_elements_at_0_K_eV": {"In": -0.01, "Cd": -0.16}, "in_equilibrium_with": ["solid CdTe from the Materials Project", "solid InTe (structure by analogy)"]}, "unpaired_electrons": {"+1": 0, "0": 1}}, "ground_state": {"method": "r²SCAN+rVV10", "program": "our DFT code", "energy_above_hull_meV_per_atom": 1, "magnetic_order": "none"}, "notes_on_the_results": {"notes": ["Aligned by the mean electrostatic potential, HSE06's valence-band top lies 0.23 eV below r²SCAN+rVV10's, and its conduction-band bottom 0.16 eV above r²SCAN+rVV10's, whose gap is 1.47 eV with the supercell's settings. These values leave out spin–orbit coupling, which narrows the ground state's gap by 0.25 eV. Unless it is said below, a deep level stays put while those edges move, so its depth changes by that edge's shift.", "It isn't known whether the defect can turn negative.", "At a charge of +1, it has 4 Te at 2.83 Å, where Cd had 4 Te at 2.82 Å. At a charge of 0 the defect has the localised electron. 34% of its orbital is on one In, with 47% in all on four Te nearby. The In's 4 bonds to Te, of 2.83 Å, lengthen by 0.12 Å.", "At a charge of −1 it or the atoms near it can rearrange, but the best such structure that was found misses being stable by 0.00 eV where it comes nearest: it has 4 Te at 3.04 to 3.70 Å and 3 Cd at 3.26 to 3.28 Å, where Cd had 4 Te at 2.82 Å (of which 1 Te is now 4.44 Å away), and lies 2.0 Å off the site.", "These energies put the crystal 1 meV per atom above its competing phases of other formulas, which is within the functional's error, so it is taken as level with them, which narrows the chemical potentials' range or fixes them.", "These further numbers aren't settled. The distortion that traps the electron costs 0.35 eV, so that its light would peak at 1.44 eV.", "At a charge of 0 the electron is loosely trapped. In our tests such ones came out up to 1.1 eV deeper than in HSE06, so that charge's energy and levels aren't settled.", "These numbers aren't settled, and are only for information. With the Fermi level at the valence-band top, the formation energy came out at 0.88 eV at a charge of 0. A localised carrier's energy is from an orbital of the distorted cell without it, and moves with its band edge from r²SCAN to HSE06. Counted from the valence-band top, the runs put the level (+1/0) at 1.78 eV.", "With the Fermi level less than 0.90 eV above the valence-band top its energy is below zero, so it would form until it had pushed the Fermi level back."]}, "run_times": {"this_property": ["Our DFT code, r²SCAN single point, 2 runs (10 atoms): 7 s (25 k-points) and 15 s (128 k-points) on 4 vCPUs (Intel Xeon Platinum 8488C).", "Our DFT code, r²SCAN single point with band energies, 3 runs (10 atoms): from 10 s (25 k-points, bands at 3 k-points) to 24 s (25 k-points, bands at 49 k-points) on 4 vCPUs, summing to 45 s.", "Our DFT code, HSE06 single point (10 atoms, 25 k-points): 37 s on 16 vCPUs (AMD EPYC).", "Our DFT code, r²SCAN DFPT Γ-point phonons, permittivity and Born charges with their ground state (10 atoms, 49 k-points, 200-point k-mesh for the density and further k-points of its own for the field's response): 3.2 min on 4 vCPUs (AMD EPYC 9R45).", "pydefect, finite-size charge corrections, 17 runs: 2 to 5 s each on 4 vCPUs, summing to 48 s.", "Its runs, timed or not, include those on the perfect crystal, and any on an element, but not those behind its hull of competing phases."]}}